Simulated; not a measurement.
{"formula": "TbSnGe", "space_group": "Cmcm", "property": "vacancy", "of": {"defect": "Ge vacancy", "ends_as": "Sn on Ge's site, 4.9 Å from a vacancy of Sn", "charge": 0}, "method": {"name": "r²SCAN supercell, relaxed in a fixed cell", "program": "our DFT code", "known_error": "In 25 pure metals the vacancy's energy was 0.3 eV from the measured one on average and up to 1.1 eV off; no alloy or metallic compound was checked, and of magnetic compounds only two oxides, whose O vacancies were 0.3 and 0.9 eV too high."}, "notes": ["It is in a supercell of 54 atoms that repeats every 10.5 Å.", "Its cell was run without spin, so no moment was looked for.", "The 4f electrons of Tb are held in the core, so their moments are left out, and their number can't change beside a vacancy.", "In the compound the chemical potential of Ge is at most its element's, and wherever it is lower, the vacancy costs less by as much.", "The values leave out spin–orbit coupling.", "The remaining notes are on the crystal's structure and ground state.", "Tb is calculated as trivalent, with its 4f electrons held in the core, so their moment and levels are left out. Its PAW file is pslibrary's, regenerated with an added f projector that was set by agreement with VASP.", "The ground state's values with spin–orbit coupling are our DFT code's without it, plus the changes that VASP finds in r²SCAN, since our DFT code can't add it with our PAW files that hold 4f electrons in the core."], "structure": {"cell": {"a": 4.249, "b": 16.724, "c": 4.033}, "sites": [["Tb", "4c", 0, 0.0959, 0.25], ["Sn", "4c", 0, 0.7441, 0.25], ["Ge", "4c", 0, 0.4503, 0.25]], "relaxed_in": "r²SCAN", "starting_structure": "a calculated one from the Materials Project"}, "values": {"formation_energy_with_its_atom_put_in_its_element_eV": 1.25, "the_same_with_no_atom_moved_eV": 1.94, "element_as": "Ge (space group Fd-3m)", "change_of_net_moment_without_4f_moments_muB": null}, "ground_state": {"method": "r²SCAN", "program": "our DFT code", "energy_above_hull_meV_per_atom": 0, "magnetic_order_without_4f_moments": "none"}, "notes_on_the_results": {"notes": ["Relaxing moves the nearest atoms: 2 Ge by 0.01 Å outwards; 4 Tb by 0.12 Å outwards. One Sn atom moves into the empty site and leaves its own, so the defect is an antisite, 4.9 Å from a vacancy of Sn. The distances that shorten by 0.4 Å or more, to under 3.6 Å, are 4 Sn–Tb from 6.40 to 3.10 Å and 2 Ge–Sn from 3.83 to 2.78 Å.", "The final run's finer k-points lowered the vacancy's energy by 0.12 eV, which is included. A learned potential (PET-OMat) gave DFT its first guess, and found no other low minimum by pushing the atoms around this vacancy. The potential also relaxed nearby atoms of other elements into the empty site. Only its lowest result was a further starting structure for DFT, with one Sn moved in from 4.9 Å away, though the nearest Sn lies at 3.8 Å. That led to the lowest form. A form with the site still empty could persist behind a barrier, which wasn't calculated. Such a search can miss a still lower form. Also relaxed: the same site from its first guess, 0.49 eV higher (its largest move is Ge's 0.22 Å)."]}, "run_times": {"this_property": ["The learned potential PET-OMat, relaxations of a supercell with a vacancy (53 atoms, 1 defect position): 23 s on 16 vCPUs (Intel Xeon).", "Our DFT code, r²SCAN relaxation in a fixed cell (53 atoms, 16 k-points, 6 steps): 42 s on 16 vCPUs (AMD EPYC).", "Our DFT code, r²SCAN single point, 2 runs (6 atoms): 9 s (144 k-points) and 24 s (1,152 k-points) on 4 vCPUs (AMD EPYC).", "Our DFT code, r²SCAN single point, 2 runs (53 atoms): 28 s (16 k-points) and 2.3 min (128 k-points) on 16 vCPUs (AMD EPYC).", "Our DFT code, r²SCAN relaxation in a fixed cell, 2 runs (16 k-points): 71 s (53 atoms, 4 steps) and 92 s (54 atoms, 5 steps) on 16 vCPUs (Intel Xeon).", "Our DFT code, r²SCAN single point (53 atoms, 128 k-points): 7.2 min on 16 vCPUs (Intel Xeon).", "Together these used 3.7 vCPU-hours.", "Its runs, timed or not, include those on the perfect crystal, but not any shared ones behind its element's energy.", "Besides those, the learned potential PET-OMat, relaxations with an atom of another element moved into the empty site: 8 min on 16 vCPUs (AMD EPYC), for 64 vacancies at once."]}}